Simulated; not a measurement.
{"series": "Single H atoms in oxygen vacancies in amorphous In–Ga–Zn oxide (In:Ga:Zn = 3:1:2)", "what_changes": "the site, named by the metals about the O that was taken out", "about": "These values are gathered from the members' own records, and the series may have further members that aren't given here. A pair of members is compared in the methods that have both. The methods disagree on it if two put it in opposite orders, each by more than any stated margin, and it's otherwise too close to tell if one is within that margin. Signs are counted likewise. A percentage is null where the mean size is within the margin. Agreement between methods doesn't show that they're right.", "quantities": [{"quantity": "the level (+1/−1) from the conduction edge, in eV"}, {"quantity": "the level (+1/−1) from the conduction edge once each charge has made the most downhill of its lowest few hops, if any, in eV"}, {"quantity": "the formation energy at charge +1, in eV", "methods_and_checks": ["Plane-wave PAW DFT, in periodic amorphous cells of about 72 metal atoms that a learned potential quenched and r²SCAN relaxed. r²SCAN found the structures, and the hybrids are single points there. DD-PBE0 has 1/ε∞ of exact exchange, and HISS is a double range-separated hybrid. \"HSE06, relaxed\" is no single point, but has each structure converged again in HSE06. At each charge DFT relaxed starting structures about the site, and for a full shell that stayed there a learned potential proposed more. The lowest form at the site was taken, which needn't be the lowest in the cell. Where hops were searched, it then settled, step by step, into any lower minimum that it reaches with its electrons kept, either over less than 0.2 eV or, if that minimum is no hop away, by a way no higher than its lowest hop. Values are for the settled form unless they say otherwise. Only forms with the H on metal were searched, and a hydroxyl beside trapped electrons may lie lower. Further electrons count as the defect's if a metal within 4.2 Å of the H has a good share of them, so their trap may be a new bond beside it. Some starts at −1 moved metals or an O by 1 to 3 Å to make room for one, and how fast such a form arises is unknown. The learned potential followed up only the first round of those starts, and only where that gave a new or lower form. A formation energy has the Fermi level at the conduction edge, counts O from ½O₂ and H from ½H₂ at rest, and has Kumagai and Oba's correction for a charge's images. A level (q/q′) is the Fermi level at which those charges tie. Levels are counted from the same method's conduction edge in the perfect cell, with its atoms at rest, so a negative one is in the gap and a positive one in the band. A site that has no such form, as one that traps nothing, has no value. From each method's conduction edge, 29 levels lay on average 0.57 eV higher in r²SCAN than in the RPA with G₀W₀'s edge, and 0.40 higher in HSE06 (19 and 14% of G₀W₀'s gap). DD-PBE0's and HISS's differed from the RPA's by 2 and 5% of it (root mean squares), though their gaps are 17% wider. In a larger sample r²SCAN's offset from the RPA was about 60% greater in Ga₂O₃ than in In-rich films, and HSE06's 35% (from seven and eight levels), so both probably understate a fall in levels with Ga. Shallow forms may ionise in a larger cell, and are commonest in films with little Ga. We found no measured thermodynamic level or formation energy of this defect in an amorphous film, so those and their trends with composition are unchecked. In crystalline ZnO, r²SCAN makes H on an O site a shallow donor, as is observed. Five of hydrogen's harmonic wavenumbers in crystalline ZnO and In₂O₃ were 5.3% from measured ones in r²SCAN (root mean square, with the stretches' anharmonicity taken out), which just misses our bar of 5%. This defect's two were 8% low and 5% high. HSE06's gap of amorphous InGaZnO₄ is 21% under measured ones, and DD-PBE0's and HISS's are 8 to 9% over."], "members": [{"member": "cell 1, site 120 (In2Zn2)", "r²SCAN": 2.62, "HSE06": 2.64, "DD-PBE0": 3.0, "HISS": 3.33, "HSE06, relaxed": 2.67}, {"member": "cell 1, site 154 (InGaZn2)", "note": "Its defect led to a lower form of the cell.", "r²SCAN": 2.83, "HSE06": 2.9, "DD-PBE0": 3.24, "HISS": 3.4, "HSE06, relaxed": 2.92}, {"member": "cell 1, site 99 (In3Zn)", "r²SCAN": 2.49, "HSE06": 2.45, "DD-PBE0": 2.8, "HISS": 3.01, "HSE06, relaxed": 2.48}, {"member": "cell 2, site 143 (In3Zn)", "r²SCAN": 2.33, "HSE06": 2.33, "DD-PBE0": 2.67, "HISS": 2.87, "HSE06, relaxed": 2.43}, {"member": "cell 2, site 145 (In2Ga)", "r²SCAN": 2.56, "HSE06": 2.41, "DD-PBE0": 2.75, "HISS": 2.85, "HSE06, relaxed": 2.47}, {"member": "cell 2, site 148 (In2GaZn)", "r²SCAN": 2.99, "HSE06": 3.06, "DD-PBE0": 3.41, "HISS": 3.75, "HSE06, relaxed": 3.12}, {"member": "cell 3, site 132 (In2Zn2)", "r²SCAN": 2.61, "HSE06": 2.63, "DD-PBE0": 2.98, "HISS": 3.22, "HSE06, relaxed": 2.66}, {"member": "cell 3, site 135 (In2Ga)", "r²SCAN": 2.9, "HSE06": 2.88, "DD-PBE0": 3.23, "HISS": 3.4, "HSE06, relaxed": 2.91}, {"member": "cell 3, site 82 (In3)", "r²SCAN": 3.18, "HSE06": 3.24, "DD-PBE0": 3.6, "HISS": 3.9, "HSE06, relaxed": 3.27}, {"member": "cell 4, site 103 (In3Zn)", "r²SCAN": 2.66, "HSE06": 2.59, "DD-PBE0": 2.94, "HISS": 3.16, "HSE06, relaxed": 2.65}, {"member": "cell 4, site 139 (InGaZn2)", "r²SCAN": 2.9, "HSE06": 2.93, "DD-PBE0": 3.29, "HISS": 3.68, "HSE06, relaxed": 2.94}, {"member": "cell 4, site 73 (In2GaZn)", "note": "Its defect led to a lower form of the cell.", "r²SCAN": 2.82, "HSE06": 2.81, "DD-PBE0": 3.15, "HISS": 3.29, "HSE06, relaxed": 2.86}, {"member": "cell 5, site 79 (InZn3)", "r²SCAN": 2.51, "HSE06": 2.53, "DD-PBE0": 2.89, "HISS": 3.15, "HSE06, relaxed": 2.57}, {"member": "cell 5, site 82 (In3)", "r²SCAN": 2.2, "HSE06": 2.44, "DD-PBE0": 2.79, "HISS": 3.21, "HSE06, relaxed": 2.47}, {"member": "cell 5, site 86 (In4)", "r²SCAN": 3.04, "HSE06": 3.23, "DD-PBE0": 3.6, "HISS": 4.05}, {"member": "cell 6, site 148 (InZn2)", "r²SCAN": 3.04, "HSE06": 3.04, "DD-PBE0": 3.39, "HISS": 3.63, "HSE06, relaxed": 3.07}, {"member": "cell 6, site 90 (In3)", "r²SCAN": 2.69, "HSE06": 2.57, "DD-PBE0": 2.91, "HISS": 3.07, "HSE06, relaxed": 2.59}, {"member": "cell 6, site 94 (In2GaZn)", "r²SCAN": 2.77, "HSE06": 2.75, "DD-PBE0": 3.1, "HISS": 3.34, "HSE06, relaxed": 2.74}, {"member": "cell 7, site 103 (In4)", "r²SCAN": 3.04, "HSE06": 2.98, "DD-PBE0": 3.34, "HISS": 3.62, "HSE06, relaxed": 3.02}, {"member": "cell 7, site 112 (In3Ga)", "r²SCAN": 2.58, "HSE06": 2.55, "DD-PBE0": 2.91, "HISS": 3.14, "HSE06, relaxed": 2.64}, {"member": "cell 7, site 147 (In3Ga)", "r²SCAN": 3.09, "HSE06": 3.02, "DD-PBE0": 3.37, "HISS": 3.57, "HSE06, relaxed": 3.1}], "agreement": {"margin": 0.05, "all methods": {"on_each_member's_sign": {"agree": 21, "disagree": 0}, "on_each_pair's_order": {"agree": 160, "disagree": 15, "too_close_to_tell": 35}}, "HSE06 against r²SCAN": {"on_each_member's_sign": {"agree": 21, "disagree": 0}, "on_each_pair's_order": {"agree": 173, "disagree": 3, "too_close_to_tell": 34}, "mean_difference": 0.00619, "mean_absolute_difference_as_percent_of_the_mean_size": 2.3, "mean_absolute_difference_in_changes_between_members_as_percent_of_their_mean_size": 31.9}, "DD-PBE0 against r²SCAN": {"on_each_member's_sign": {"agree": 21, "disagree": 0}, "on_each_pair's_order": {"agree": 172, "disagree": 3, "too_close_to_tell": 35}, "mean_difference": 0.358, "mean_absolute_difference_as_percent_of_the_mean_size": 13.0, "mean_absolute_difference_in_changes_between_members_as_percent_of_their_mean_size": 33.2}, "HISS against r²SCAN": {"on_each_member's_sign": {"agree": 21, "disagree": 0}, "on_each_pair's_order": {"agree": 163, "disagree": 15, "too_close_to_tell": 32}, "mean_difference": 0.609, "mean_absolute_difference_as_percent_of_the_mean_size": 22.1, "mean_absolute_difference_in_changes_between_members_as_percent_of_their_mean_size": 63.6}, "HSE06, relaxed against r²SCAN": {"on_each_member's_sign": {"agree": 20, "disagree": 0}, "on_each_pair's_order": {"agree": 157, "disagree": 2, "too_close_to_tell": 31}, "mean_difference": 0.0385, "mean_absolute_difference_as_percent_of_the_mean_size": 2.4, "mean_absolute_difference_in_changes_between_members_as_percent_of_their_mean_size": 28.5}}}, {"quantity": "the formation energy at charge −1, in eV", "methods_and_checks": ["Plane-wave PAW DFT, in periodic amorphous cells of about 72 metal atoms that a learned potential quenched and r²SCAN relaxed. r²SCAN found the structures, and the hybrids are single points there. DD-PBE0 has 1/ε∞ of exact exchange, and HISS is a double range-separated hybrid. \"HSE06, relaxed\" is no single point, but has each structure converged again in HSE06. At each charge DFT relaxed starting structures about the site, and for a full shell that stayed there a learned potential proposed more. The lowest form at the site was taken, which needn't be the lowest in the cell. Where hops were searched, it then settled, step by step, into any lower minimum that it reaches with its electrons kept, either over less than 0.2 eV or, if that minimum is no hop away, by a way no higher than its lowest hop. Values are for the settled form unless they say otherwise. Only forms with the H on metal were searched, and a hydroxyl beside trapped electrons may lie lower. Further electrons count as the defect's if a metal within 4.2 Å of the H has a good share of them, so their trap may be a new bond beside it. Some starts at −1 moved metals or an O by 1 to 3 Å to make room for one, and how fast such a form arises is unknown. The learned potential followed up only the first round of those starts, and only where that gave a new or lower form. A formation energy has the Fermi level at the conduction edge, counts O from ½O₂ and H from ½H₂ at rest, and has Kumagai and Oba's correction for a charge's images. A level (q/q′) is the Fermi level at which those charges tie. Levels are counted from the same method's conduction edge in the perfect cell, with its atoms at rest, so a negative one is in the gap and a positive one in the band. A site that has no such form, as one that traps nothing, has no value. From each method's conduction edge, 29 levels lay on average 0.57 eV higher in r²SCAN than in the RPA with G₀W₀'s edge, and 0.40 higher in HSE06 (19 and 14% of G₀W₀'s gap). DD-PBE0's and HISS's differed from the RPA's by 2 and 5% of it (root mean squares), though their gaps are 17% wider. In a larger sample r²SCAN's offset from the RPA was about 60% greater in Ga₂O₃ than in In-rich films, and HSE06's 35% (from seven and eight levels), so both probably understate a fall in levels with Ga. Shallow forms may ionise in a larger cell, and are commonest in films with little Ga. We found no measured thermodynamic level or formation energy of this defect in an amorphous film, so those and their trends with composition are unchecked. In crystalline ZnO, r²SCAN makes H on an O site a shallow donor, as is observed. Five of hydrogen's harmonic wavenumbers in crystalline ZnO and In₂O₃ were 5.3% from measured ones in r²SCAN (root mean square, with the stretches' anharmonicity taken out), which just misses our bar of 5%. This defect's two were 8% low and 5% high. HSE06's gap of amorphous InGaZnO₄ is 21% under measured ones, and DD-PBE0's and HISS's are 8 to 9% over."], "members": [{"member": "cell 1, site 120 (In2Zn2)", "note": "Its trapped form is shallow in r²SCAN.", "r²SCAN": 4.89, "HSE06": 4.84, "HISS": 5.23, "HSE06, relaxed": 4.72}, {"member": "cell 1, site 154 (InGaZn2)", "note": "Its defect led to a lower form of the cell. Its trapped form is shallow in r²SCAN.", "r²SCAN": 4.83, "DD-PBE0": 4.29, "HISS": 4.71, "HSE06, relaxed": 4.53}, {"member": "cell 1, site 99 (In3Zn)", "note": "Its trapped form is shallow in r²SCAN.", "r²SCAN": 5.17, "HSE06": 4.67, "DD-PBE0": 4.34, "HSE06, relaxed": 4.63}, {"member": "cell 2, site 143 (In3Zn)", "note": "Its trapped form is shallow in r²SCAN.", "HSE06": 4.22, "DD-PBE0": 3.92, "HISS": 4.29, "HSE06, relaxed": 4.18}, {"member": "cell 2, site 145 (In2Ga)", "r²SCAN": 4.72, "HSE06": 4.23, "DD-PBE0": 3.9, "HISS": 4.16, "HSE06, relaxed": 4.21}, {"member": "cell 2, site 148 (In2GaZn)", "r²SCAN": 4.68, "HSE06": 4.25, "HISS": 4.11}, {"member": "cell 3, site 132 (In2Zn2)", "note": "Its trapped form is shallow in r²SCAN."}, {"member": "cell 3, site 135 (In2Ga)", "note": "Its trapped form is shallow in r²SCAN.", "r²SCAN": 4.44, "HSE06": 4.15, "DD-PBE0": 3.87, "HISS": 4.23, "HSE06, relaxed": 4.07}, {"member": "cell 3, site 82 (In3)", "r²SCAN": 5.29, "HSE06": 5.0, "DD-PBE0": 4.68, "HISS": 5.09, "HSE06, relaxed": 4.96}, {"member": "cell 4, site 103 (In3Zn)", "note": "Its trapped form is shallow in r²SCAN.", "r²SCAN": 5.41, "HSE06": 5.0, "DD-PBE0": 4.68, "HISS": 5.04, "HSE06, relaxed": 4.95}, {"member": "cell 4, site 139 (InGaZn2)", "note": "Its trapped form is shallow in r²SCAN.", "r²SCAN": 5.09, "HISS": 5.01, "HSE06, relaxed": 4.76}, {"member": "cell 4, site 73 (In2GaZn)", "note": "Its defect led to a lower form of the cell. Its trapped form is shallow in r²SCAN.", "r²SCAN": 4.99, "HSE06": 4.47, "DD-PBE0": 4.14, "HISS": 4.3}, {"member": "cell 5, site 79 (InZn3)", "note": "Its trapped form is shallow in r²SCAN.", "r²SCAN": 4.93, "HSE06": 4.57, "DD-PBE0": 4.26, "HISS": 4.63}, {"member": "cell 5, site 82 (In3)", "note": "Its trapped form is shallow in r²SCAN.", "HSE06": 4.4, "DD-PBE0": 4.1, "HISS": 4.56, "HSE06, relaxed": 4.37}, {"member": "cell 5, site 86 (In4)", "r²SCAN": 4.98, "HSE06": 4.66, "DD-PBE0": 4.36, "HISS": 4.8, "HSE06, relaxed": 4.61}, {"member": "cell 6, site 148 (InZn2)", "note": "Its trapped form is shallow in r²SCAN.", "r²SCAN": 5.23, "HSE06": 4.9, "HISS": 5.01}, {"member": "cell 6, site 90 (In3)", "note": "Its trapped form is shallow in r²SCAN."}, {"member": "cell 6, site 94 (In2GaZn)", "r²SCAN": 5.23, "HSE06": 4.99, "DD-PBE0": 4.67, "HISS": 5.05, "HSE06, relaxed": 4.94}, {"member": "cell 7, site 103 (In4)", "note": "Its trapped form is shallow in r²SCAN.", "r²SCAN": 5.26, "HSE06": 4.65, "DD-PBE0": 4.33, "HISS": 4.51, "HSE06, relaxed": 4.63}, {"member": "cell 7, site 112 (In3Ga)", "note": "Its trapped form is shallow in r²SCAN.", "r²SCAN": 5.74, "HSE06": 5.36, "DD-PBE0": 5.04, "HISS": 5.42, "HSE06, relaxed": 5.35}, {"member": "cell 7, site 147 (In3Ga)", "note": "Its trapped form is shallow in r²SCAN.", "r²SCAN": 4.3, "HSE06": 3.82, "DD-PBE0": 3.5, "HISS": 3.67, "HSE06, relaxed": 3.8}]}, {"quantity": "the energy of filling the same site's vacancy from H₂, from charge 0 to +1, for each H and with electrons at the conduction edge, in eV"}, {"quantity": "the energy of filling the same site's vacancy from H₂, from charge +2 to +1, for each H and with electrons at the conduction edge, in eV"}, {"quantity": "the barrier of the lowest hop found at charge +1 (H moves among the metals), in eV", "methods_and_checks": ["Plane-wave PAW DFT, in periodic amorphous cells of about 72 metal atoms that a learned potential quenched and r²SCAN relaxed. r²SCAN found the structures, and the hybrids are single points there. DD-PBE0 has 1/ε∞ of exact exchange, and HISS is a double range-separated hybrid. \"HSE06, relaxed\" is no single point, but has each structure converged again in HSE06. At each charge DFT relaxed starting structures about the site, and for a full shell that stayed there a learned potential proposed more. The lowest form at the site was taken, which needn't be the lowest in the cell. Where hops were searched, it then settled, step by step, into any lower minimum that it reaches with its electrons kept, either over less than 0.2 eV or, if that minimum is no hop away, by a way no higher than its lowest hop. Values are for the settled form unless they say otherwise. Only forms with the H on metal were searched, and a hydroxyl beside trapped electrons may lie lower. Further electrons count as the defect's if a metal within 4.2 Å of the H has a good share of them, so their trap may be a new bond beside it. Some starts at −1 moved metals or an O by 1 to 3 Å to make room for one, and how fast such a form arises is unknown. The learned potential followed up only the first round of those starts, and only where that gave a new or lower form. A hop moves an O or H by over 1.5 Å to another site, or changes what an H is bonded to. It keeps any trapped electrons at every minimum and saddle on its way, and in r²SCAN has a barrier back of at least 0.15 eV. Its barrier is r²SCAN's highest saddle over the start, with no zero-point energy or correction for images. Where it has several, those within 0.1 eV of that one were tested too, and some lower ones, as where its prefactor is large. Its rate adds the waiting time over any of them that lengthens the wait by a quarter or more in some method. An untested one may still be the slowest. A rate is along that one way, and counts no time in any minimum but the start. A hop's end may fall further. A single hop may be undone, so these aren't the activation energies of diffusion. A hop is a site's lowest of its sort in r²SCAN, even where the defect would sooner ionise. A site has no value where none of that sort was converged, and may have none where its search suggests a lower one, so those that have one needn't be typical. Nor has it one in a method in which the hop is shallow, with a filled level at its start or a counted saddle over the conduction edge or within 0.3 eV of it. Against the RPA at the same structures, 36 barriers of defects with H were on average 12% lower in r²SCAN, and 7 to 8% in HSE06 and DD-PBE0, while HISS's scattered by 12%. For 24 of bare vacancies, the root mean square difference was 5% in HSE06 and DD-PBE0, 10% in r²SCAN and 14% in HISS. Converged again in cells eight times as large, in r²SCAN at the lower cutoff, 61 barriers moved by 0.10 eV (root mean square; 12% of their mean), and most where the defect rearranges the film widely. Nine more had saddles whose filled level lay over r²SCAN's conduction edge or within 0.3 eV of it, and at least four of those ionised. Even with their electrons kept at the defect, the nine fell by 25% on average (17% in HSE06 at those structures), and two by over 75%. We found no measured barrier or rate that is known to be this defect's, so these values are unchecked. Models of films' anneals and transistors' drift that were built on like calculations have missed their tests against measurements."], "members": [{"member": "cell 1, site 120 (In2Zn2)", "r²SCAN": 0.87, "HSE06": 0.88, "DD-PBE0": 0.87, "HISS": 0.87, "HSE06, relaxed": 0.87}, {"member": "cell 1, site 154 (InGaZn2)", "note": "Its defect led to a lower form of the cell.", "r²SCAN": 2.11, "HSE06": 2.17, "DD-PBE0": 2.18, "HISS": 2.39, "HSE06, relaxed": 2.17}, {"member": "cell 1, site 99 (In3Zn)", "note": "In r²SCAN it would probably ionise first.", "r²SCAN": 1.54, "HSE06": 1.56, "DD-PBE0": 1.57, "HISS": 1.69, "HSE06, relaxed": 1.55}, {"member": "cell 2, site 145 (In2Ga)", "r²SCAN": 1.03, "HSE06": 1.13, "DD-PBE0": 1.16, "HISS": 1.37, "HSE06, relaxed": 1.14}, {"member": "cell 2, site 148 (In2GaZn)", "r²SCAN": 0.21, "HSE06": 0.04, "DD-PBE0": 0.03}, {"member": "cell 3, site 132 (In2Zn2)", "note": "In r²SCAN it would probably ionise first.", "r²SCAN": 2.1, "HSE06": 2.14, "DD-PBE0": 2.15, "HISS": 2.3, "HSE06, relaxed": 2.13}, {"member": "cell 3, site 135 (In2Ga)", "r²SCAN": 2.01, "HSE06": 1.96, "DD-PBE0": 1.97, "HISS": 2.05, "HSE06, relaxed": 1.96}, {"member": "cell 4, site 103 (In3Zn)", "note": "In r²SCAN it would probably ionise first.", "r²SCAN": 1.39, "HSE06": 1.45, "DD-PBE0": 1.46, "HISS": 1.54, "HSE06, relaxed": 1.46}, {"member": "cell 4, site 139 (InGaZn2)", "r²SCAN": 1.44, "HSE06": 1.22, "DD-PBE0": 1.19, "HISS": 0.86, "HSE06, relaxed": 1.24}, {"member": "cell 4, site 73 (In2GaZn)", "note": "Its defect led to a lower form of the cell.", "HSE06": 0.88, "DD-PBE0": 0.9, "HISS": 1.0, "HSE06, relaxed": 0.87}, {"member": "cell 5, site 79 (InZn3)", "note": "In r²SCAN it would probably ionise first.", "r²SCAN": 1.73, "HSE06": 1.8, "DD-PBE0": 1.8, "HISS": 1.88, "HSE06, relaxed": 1.79}, {"member": "cell 6, site 90 (In3)", "r²SCAN": 1.95, "HSE06": 2.08, "DD-PBE0": 2.08, "HISS": 2.19, "HSE06, relaxed": 2.09}, {"member": "cell 6, site 94 (In2GaZn)", "r²SCAN": 1.23, "HSE06": 1.15, "DD-PBE0": 1.14, "HISS": 1.06, "HSE06, relaxed": 1.18}, {"member": "cell 7, site 103 (In4)", "r²SCAN": 1.41, "HSE06": 1.46, "DD-PBE0": 1.47, "HISS": 1.6, "HSE06, relaxed": 1.46}, {"member": "cell 7, site 112 (In3Ga)", "note": "In r²SCAN it would probably ionise first.", "r²SCAN": 1.59, "HSE06": 1.45, "DD-PBE0": 1.44, "HISS": 1.34, "HSE06, relaxed": 1.44}]}, {"quantity": "the barrier of the lowest hop found at charge +1 (from H on metal to a hydroxyl), in eV", "methods_and_checks": ["Plane-wave PAW DFT, in periodic amorphous cells of about 72 metal atoms that a learned potential quenched and r²SCAN relaxed. r²SCAN found the structures, and the hybrids are single points there. DD-PBE0 has 1/ε∞ of exact exchange, and HISS is a double range-separated hybrid. \"HSE06, relaxed\" is no single point, but has each structure converged again in HSE06. At each charge DFT relaxed starting structures about the site, and for a full shell that stayed there a learned potential proposed more. The lowest form at the site was taken, which needn't be the lowest in the cell. Where hops were searched, it then settled, step by step, into any lower minimum that it reaches with its electrons kept, either over less than 0.2 eV or, if that minimum is no hop away, by a way no higher than its lowest hop. Values are for the settled form unless they say otherwise. Only forms with the H on metal were searched, and a hydroxyl beside trapped electrons may lie lower. Further electrons count as the defect's if a metal within 4.2 Å of the H has a good share of them, so their trap may be a new bond beside it. Some starts at −1 moved metals or an O by 1 to 3 Å to make room for one, and how fast such a form arises is unknown. The learned potential followed up only the first round of those starts, and only where that gave a new or lower form. A hop moves an O or H by over 1.5 Å to another site, or changes what an H is bonded to. It keeps any trapped electrons at every minimum and saddle on its way, and in r²SCAN has a barrier back of at least 0.15 eV. Its barrier is r²SCAN's highest saddle over the start, with no zero-point energy or correction for images. Where it has several, those within 0.1 eV of that one were tested too, and some lower ones, as where its prefactor is large. Its rate adds the waiting time over any of them that lengthens the wait by a quarter or more in some method. An untested one may still be the slowest. A rate is along that one way, and counts no time in any minimum but the start. A hop's end may fall further. A single hop may be undone, so these aren't the activation energies of diffusion. A hop is a site's lowest of its sort in r²SCAN, even where the defect would sooner ionise. A site has no value where none of that sort was converged, and may have none where its search suggests a lower one, so those that have one needn't be typical. Nor has it one in a method in which the hop is shallow, with a filled level at its start or a counted saddle over the conduction edge or within 0.3 eV of it. Against the RPA at the same structures, 36 barriers of defects with H were on average 12% lower in r²SCAN, and 7 to 8% in HSE06 and DD-PBE0, while HISS's scattered by 12%. For 24 of bare vacancies, the root mean square difference was 5% in HSE06 and DD-PBE0, 10% in r²SCAN and 14% in HISS. Converged again in cells eight times as large, in r²SCAN at the lower cutoff, 61 barriers moved by 0.10 eV (root mean square; 12% of their mean), and most where the defect rearranges the film widely. Nine more had saddles whose filled level lay over r²SCAN's conduction edge or within 0.3 eV of it, and at least four of those ionised. Even with their electrons kept at the defect, the nine fell by 25% on average (17% in HSE06 at those structures), and two by over 75%. We found no measured barrier or rate that is known to be this defect's, so these values are unchecked. Models of films' anneals and transistors' drift that were built on like calculations have missed their tests against measurements."], "members": [{"member": "cell 1, site 120 (In2Zn2)", "r²SCAN": 1.28, "HSE06": 1.2, "DD-PBE0": 1.21, "HISS": 1.26, "HSE06, relaxed": 1.2}, {"member": "cell 1, site 154 (InGaZn2)", "note": "Its defect led to a lower form of the cell.", "r²SCAN": 1.4, "HSE06": 1.46, "DD-PBE0": 1.49, "HISS": 1.69, "HSE06, relaxed": 1.46}, {"member": "cell 1, site 99 (In3Zn)", "note": "In r²SCAN it would probably ionise first.", "r²SCAN": 1.8, "HSE06": 1.95, "DD-PBE0": 1.99, "HISS": 2.29, "HSE06, relaxed": 1.95}, {"member": "cell 2, site 143 (In3Zn)", "r²SCAN": 1.0, "HSE06": 0.84, "DD-PBE0": 0.85, "HSE06, relaxed": 0.82}, {"member": "cell 2, site 145 (In2Ga)", "r²SCAN": 0.87, "HSE06": 0.88, "DD-PBE0": 0.9, "HISS": 1.07, "HSE06, relaxed": 0.88}, {"member": "cell 3, site 132 (In2Zn2)", "note": "In r²SCAN it would probably ionise first.", "r²SCAN": 1.85, "HSE06": 1.91, "DD-PBE0": 1.94, "HISS": 2.17, "HSE06, relaxed": 1.91}, {"member": "cell 3, site 135 (In2Ga)", "HSE06": 0.63, "DD-PBE0": 0.65, "HISS": 0.84, "HSE06, relaxed": 0.64}, {"member": "cell 3, site 82 (In3)", "r²SCAN": 1.41, "HSE06": 1.44, "DD-PBE0": 1.46, "HISS": 1.63, "HSE06, relaxed": 1.44}, {"member": "cell 4, site 103 (In3Zn)", "note": "In r²SCAN it would probably ionise first.", "r²SCAN": 2.05, "HSE06": 2.05, "DD-PBE0": 2.08, "HISS": 2.28, "HSE06, relaxed": 2.06}, {"member": "cell 4, site 139 (InGaZn2)", "r²SCAN": 0.91, "HSE06": 1.0, "DD-PBE0": 1.01, "HISS": 1.18, "HSE06, relaxed": 1.01}, {"member": "cell 4, site 73 (In2GaZn)", "note": "Its defect led to a lower form of the cell.", "HSE06": 1.14, "DD-PBE0": 1.16, "HISS": 1.27, "HSE06, relaxed": 1.13}, {"member": "cell 5, site 79 (InZn3)", "note": "In r²SCAN it would probably ionise first.", "r²SCAN": 1.32, "HSE06": 1.38, "DD-PBE0": 1.4, "HISS": 1.59, "HSE06, relaxed": 1.38}, {"member": "cell 5, site 86 (In4)", "r²SCAN": 1.13, "HSE06": 1.17, "DD-PBE0": 1.2, "HISS": 1.41}, {"member": "cell 6, site 148 (InZn2)", "r²SCAN": 1.35, "HSE06": 1.43, "DD-PBE0": 1.46, "HISS": 1.76, "HSE06, relaxed": 1.34}, {"member": "cell 6, site 90 (In3)", "r²SCAN": 1.22, "HSE06": 1.32, "DD-PBE0": 1.35, "HISS": 1.6, "HSE06, relaxed": 1.32}, {"member": "cell 7, site 103 (In4)", "r²SCAN": 1.27, "HSE06": 1.29, "DD-PBE0": 1.32, "HISS": 1.53, "HSE06, relaxed": 1.29}, {"member": "cell 7, site 112 (In3Ga)", "note": "In r²SCAN it would probably ionise first.", "r²SCAN": 1.39, "HSE06": 1.42, "DD-PBE0": 1.44, "HISS": 1.57, "HSE06, relaxed": 1.42}, {"member": "cell 7, site 147 (In3Ga)", "r²SCAN": 0.4, "HSE06": 0.39, "DD-PBE0": 0.39, "HISS": 0.43, "HSE06, relaxed": 0.38}]}]}